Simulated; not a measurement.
{"formula": "MnV3S8", "space_group": "P6_3mc", "property": "relaxed structure and formation energy", "method": {"name": "r²SCAN", "program": "dft", "known_error": "On magnetic metals in our tests, it missed measured formation enthalpies by 0.08 eV per atom and volumes by 2% on average. Its competing phases and elements may have used any of our builds. Put on one zero, their energies agreed within 0.13 meV per atom in nine of ten, but about one magnetic run in fifty ended in another state."}, "notes": ["A learned potential took the relaxation's first steps, and DFT finished it. No distortion of lower symmetry was looked for, except any that an order of spins or orbitals brings, so the crystal may be unstable against one.", "The hull is built from a list of measured and predicted phases of these elements, in the same method. Most of those were relaxed by a learned potential and then loosely by DFT, which in a few left the potential's cell as it was.", "In our tests the cohesive energies of 22 transition metals missed by 0.4 eV per atom on average, and a compound carries its elements' errors in proportion.", "A label such as S1 counts that element's sites, in the structure's order.", "Our list of phases has no other structure of this formula, so none was compared.", "r²SCAN can give a metal moments that are too large, or that the real one lacks, and can choose the wrong order."], "caution": "Some of these results are doubtful; see the notes after them.", "structure": {"cell": {"a": 6.748, "c": 11.079}, "sites": [["Mn", "2b", "1/3", "2/3", 0], ["V", "6c", 0.1818, 0.8182, 0.2685], ["S", "2a", 0, 0, 0.1628], ["S", "2b", "1/3", "2/3", 0.403], ["S", "6c", 0.1694, 0.8306, 0.8732], ["S", "6c", 0.4897, 0.5103, 0.1307]], "relaxed_in": "r²SCAN", "before_relaxation": {"source": "a calculated one from the Alexandria database", "space_group": "P6_3mc", "cell": {"a": 6.738, "c": 11.055}, "sites": [["Mn", "2b", "1/3", "2/3", 0], ["V", "6c", 0.182, 0.818, 0.2686], ["S", "2a", 0, 0, 0.1627], ["S", "2b", "1/3", "2/3", 0.4048], ["S", "6c", 0.1699, 0.8301, 0.8742], ["S", "6c", 0.4904, 0.5096, 0.1302]]}}, "values": {"formation_energy_eV_per_atom": -0.912, "energy_above_hull_meV_per_atom": 70, "cohesive_energy_eV_per_atom": 4.32, "band_gap_eV": 0.0, "states_at_fermi_level_per_eV_per_atom": 0.12, "unenhanced_sommerfeld_coefficient_mJ_per_K2_per_mol_of_atoms": 0.28, "density_g_per_cm3": 3.53, "volume_Å3_per_atom": 18.21, "magnetic_order": "ferromagnetic", "kind_of_order_is_decided_in_this_method": true, "net_moment_μB_per_formula_unit": 6.0, "dimensions_of_bonding": 3, "is_polar": true, "nearest_neighbours_Å": {"V–S": 2.31, "Mn–S": 2.33}, "neighbours": {"Mn": "6 S (3 at 2.33 and 3 at 2.38 Å) [MnS₆ octahedron, angles 86 to 93°]", "V": "6 S (1 at 2.31, 4 at 2.36 and 1 at 2.43 Å) and 2 V at 3.07 Å [VS₆ octahedron, angles 79 to 98°]", "S1": "3 V at 2.43 Å", "S2": "3 V at 2.31 Å", "S3": "2 V at 2.36 Å and 1 Mn at 2.38 Å", "S4": "1 Mn at 2.33 Å and 2 V at 2.36 Å"}, "shortest_distances_of_other_pairs_Å": {"Mn–V": 3.46}, "lowest_mixture_of_other_formulas": [{"formula": "V5S8", "space_group": "C2/m", "share_of_atoms": 0.542, "formation_energy_eV_per_atom": -1.2, "structure_is_from": "the Materials Project"}, {"formula": "MnS2", "space_group": "P-3m1", "share_of_atoms": 0.25, "formation_energy_eV_per_atom": -0.782, "structure_is_by_analogy": true}, {"formula": "VS4", "space_group": "C2/c", "share_of_atoms": 0.208, "formation_energy_eV_per_atom": -0.657, "structure_is_from": "the Materials Project"}], "energy_above_that_mixture_meV_per_atom": 70}, "notes_on_the_results": {"notes": ["The states at the Fermi level are averaged over about 0.1 eV. Its bands overlap so little that this average may be what gives it most of them, so they and the Sommerfeld coefficient are only rough.", "Through its 6 S, Mn shares edges with 3 V, and corners with 6 V. Through its 6 S, V shares edges with 1 Mn and 4 V, and corners with 2 Mn.", "The formation energy is relative to antiferromagnetic δ-Mn (lower in r²SCAN than its usual form), bcc V and orthorhombic S₈.", "Any gap is under 0.05 eV, as the valence and conduction bands touch or nearly do.", "Its bands, in r²SCAN, touch or overlap only slightly, and that functional can close a real gap."]}, "run_times": {"relaxation_and_ground_state": ["The learned potential PET-OMat, first guess at the structure, which DFT may not use (24 atoms): 10 s on 4 vCPUs (AMD EPYC).", "r²SCAN single point (24 atoms, 48 k-points, spin-polarised): 26 s on 4 vCPUs (AMD EPYC).", "r²SCAN single point, 12 runs (spin-polarised): from 10 s to 51 s (both of those: 24 atoms, 144 k-points, light settings) on 16 vCPUs (AMD EPYC), summing to 5.1 min.", "r²SCAN relaxation, 2 runs (24 atoms, 144 k-points, spin-polarised): 39 s (5 steps) and 47 s (9 steps) on 16 vCPUs (AMD EPYC).", "r²SCAN single point with band energies, 4 runs (24 atoms, 320 k-points, spin-polarised): from 32 s (bands at 10 k-points) to 79 s (bands at 175 k-points) on 16 vCPUs (AMD EPYC), summing to 3.4 min.", "Together these used 2.7 vCPU-hours."]}}